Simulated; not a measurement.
{"material": "amorphous SiO₂/largely crystalline HfO₂ with an oxide layer of 50% Li and 50% U", "family": "dipole layers between amorphous silica and largely crystalline hafnia", "design": {"dopant": "Li", "codopant": "U", "share": 50}, "added_cations_1e14_per_cm2": {"Li": 3.63, "U": 3.63}, "method": "Learned potentials made this structure. NEP89 quenched the two films, and PET-MAD relaxed them, and then, with every mass set to 25 u, melted the middle of the stack at 5000 K, held it at 3200 K for 4.5 ps, cooled it to 1400 K in 9 ps and then to 100 K, and relaxed it. r²SCAN at 500 eV (PAW, Γ point, dipole correction) then relaxed it for up to 12 steps, towards 0.12 eV/Å. Atoms tagged 0 stayed where the potentials put them, and those tagged 2 moved as one body. The undoped stacks' and crystalline oxides' values were calculated beforehand in the DFT code, with the same PAW files. A threshold shift is the vacuum step of a blank, which is the same stack with a layer of HfO₂, less this stack's.", "check_against_measurements": "This method missed its check: for six elements, differences between mean shifts were 0.32 V off, where 0.25 was allowed and predicting no change gives 0.44. That supports a large change's direction, and not its size. The other quantities are unchecked. No measured shift was compared for Li. No measured shift was compared for U.", "limits": "There is no silicon channel, gate metal or fixed charge, and the layer was put at the interface by hand. The potentials have no explicit long-range electrostatics. PET-MAD's energies favour large dipoles more than r²SCAN's do, so it probably exaggerates differences between layers. The slab's free faces can set its gap. The melt's height is fixed by an assumed volume for each oxide, which the added thickness mostly repeats.", "note": "This is one small glass. Its step scatters from glass to glass by 0.6 to 1.2 V, depending on the layer, so only the mean of many is a prediction. A state's shares are as the DFT code divides it among the atoms, and another division would give other shares.", "zero_of_the_shifts": "The blank only adds HfO₂ to HfO₂, which should shift nothing, yet its vacuum step lies 0.26 ± 0.05 V from that of the stack with no layer, for an unknown cause. So the zero of these shifts is unsure by about that much, and those from the blank were mostly more negative than the measured ones.", "threshold_shift_of_all_cells_V": {"mean": -0.603, "standard_error": 0.077, "cells": 122, "mean_from_the_stack_with_no_layer": -0.338}, "r2SCAN": {"vacuum_step_hafnia_less_silica_eV": -1.15, "slab_gap_eV": 1.584, "highest_filled_state_shares": {"O": 0.93, "Si": 0.04, "Hf": 0.01, "Li": 0.03, "U": 0.0}, "lowest_empty_state_shares": {"O": 0.09, "Si": 0.0, "Hf": 0.0, "Li": 0.0, "U": 0.91}, "threshold_shift_V": -0.14, "largest_force_left_eV_per_angstrom": 2.247, "dopants": {"Li": {"effective_coordination_number": 2.93, "oxygen_bond_angstrom": 1.937, "share_of_its_oxygens_on_Si": 0.33, "share_of_its_oxygens_on_Hf": 0.75}, "U": {"effective_coordination_number": 3.95, "oxygen_bond_angstrom": 1.974, "share_of_its_oxygens_on_Si": 0.28, "share_of_its_oxygens_on_Hf": 0.56}}, "Si_O_Si_bridges": 44, "oxygens_on_one_Si": 8, "O_O_bonds": 0}, "structure_from_the_learned_potentials": {"cell_angstrom": [10.5, 10.5, 29.0], "elements": "O Si O Si O O O Si Si Si Si O O O O O O O Si O O O O O O O O Si Si O O O Si Si Si Si O O O O O Si O Si Si O O Si O O O Si Si Si O O Si O O O O O O O O O O Si Si O O Si O O O Hf Hf O O O O Hf Hf O O Hf O O O Hf Hf O Hf O O O O O O Hf Hf Hf O Hf Hf O O O O O O O O O Hf Hf Hf O O O O Hf Hf O O O Hf O O Hf O Hf Hf O Hf O O O O Hf O O O O O Li U O Li O O U O O O O O O U Li O O U O Li O", "tags": "0001110010001000011100110010001011000011000011100001111111001111101111101221112211222212211111211122221112111111111222212222221111212121221222221111111111111111111111", "positions_angstrom": [[5.39, 8.342, 5.769], [2.246, 3.444, 5.853], [2.34, 6.485, 7.837], [3.658, 8.982, 10.795], [9.535, 5.372, 11.127], [7.54, 9.484, 13.262], [1.194, 2.421, 5.135], [0.856, 8.887, 6.351], [7.396, 3.799, 9.867], [4.861, 2.137, 6.468], [2.404, 6.354, 6.208], [0.125, 1.775, 7.46], [9.709, 9.255, 10.358], [1.341, 10.381, 5.914], [5.27, 7.155, 8.085], [6.27, 3.005, 6.479], [5.158, 4.375, 8.328], [1.812, 7.338, 14.351], [2.299, 1.003, 10.804], [6.219, 3.392, 14.278], [3.773, 2.955, 5.56], [7.704, 4.504, 8.363], [0.062, 9.163, 13.062], [7.724, 7.114, 12.314], [3.962, 6.274, 5.839], [1.108, 8.76, 7.949], [2.575, 8.122, 9.936], [6.443, 4.4, 7.332], [5.823, 9.786, 6.383], [7.312, 9.922, 5.794], [7.605, 0.26, 10.238], [1.628, 7.661, 5.613], [8.172, 5.607, 11.954], [8.173, 1.389, 11.243], [0.986, 2.712, 8.44], [5.941, 8.342, 8.94], [6.418, 5.698, 6.34], [5.719, 9.681, 8.011], [6.171, 2.706, 9.842], [1.374, 10.324, 11.35], [4.353, 1.982, 8.019], [0.433, 1.247, 5.957], [5.031, 0.62, 5.909], [8.786, 10.09, 6.347], [10.344, 9.96, 11.704], [5.149, 8.475, 10.34], [3.529, 8.597, 12.356], [1.553, 7.498, 8.85], [9.752, 8.802, 6.084], [9.444, 0.815, 5.495], [1.853, 4.984, 5.518], [2.794, 3.714, 11.569], [0.307, 5.094, 10.213], [7.594, 7.9, 13.773], [3.628, 0.112, 10.485], [5.441, 0.324, 14.192], [6.966, 0.414, 13.752], [3.688, 3.518, 10.235], [0.121, 3.906, 9.088], [8.699, 10.322, 7.962], [7.538, 8.278, 9.214], [7.05, 4.978, 10.929], [7.177, 1.53, 12.521], [0.466, 6.554, 9.528], [1.658, 1.73, 9.52], [2.088, 3.343, 7.452], [1.557, 4.662, 11.151], [8.432, 9.631, 9.417], [4.754, 3.067, 9.152], [8.518, 2.802, 10.507], [9.575, 0.882, 11.878], [5.295, 6.881, 6.483], [4.471, 2.202, 15.984], [7.575, 0.448, 23.861], [7.247, 9.198, 22.047], [7.118, 4.001, 18.359], [4.695, 0.089, 16.051], [3.267, 7.406, 20.111], [10.016, 0.453, 23.81], [4.718, 9.205, 21.851], [4.014, 8.69, 15.561], [1.179, 0.234, 17.349], [0.884, 3.948, 22.336], [2.324, 3.947, 23.862], [4.765, 7.453, 23.809], [8.72, 5.698, 23.436], [3.219, 5.879, 17.989], [7.575, 3.948, 23.865], [1.997, 2.198, 22.048], [10.298, 2.123, 19.603], [5.235, 7.19, 16.24], [4.636, 5.455, 15.421], [2.064, 4.192, 17.818], [6.07, 0.602, 20.159], [2.325, 0.447, 23.862], [9.893, 2.999, 14.936], [1.074, 2.27, 18.022], [0.582, 0.417, 20.299], [7.247, 2.2, 22.049], [3.469, 5.698, 23.437], [3.47, 9.197, 23.436], [6.134, 3.95, 22.337], [9.658, 0.312, 18.263], [10.141, 5.81, 19.634], [7.388, 0.584, 18.595], [1.997, 9.198, 22.048], [3.165, 0.254, 17.38], [9.403, 7.499, 18.481], [0.726, 9.796, 15.726], [0.528, 3.965, 20.139], [3.408, 3.736, 19.343], [5.844, 3.993, 20.206], [2.398, 3.892, 15.884], [3.403, 0.592, 19.982], [4.724, 2.251, 19.765], [0.884, 0.448, 22.337], [8.721, 2.199, 23.438], [10.016, 3.954, 23.806], [9.97, 2.206, 21.852], [8.201, 5.463, 19.337], [7.575, 7.448, 23.862], [0.885, 7.449, 22.334], [8.72, 9.198, 23.437], [2.324, 7.447, 23.86], [9.969, 9.208, 21.85], [9.968, 5.707, 21.851], [7.343, 7.362, 18.798], [6.12, 7.487, 14.371], [8.401, 2.459, 19.091], [4.484, 5.708, 19.603], [1.997, 5.697, 22.048], [10.053, 9.152, 19.618], [6.134, 7.448, 22.336], [4.646, 8.397, 18.1], [6.134, 0.448, 22.336], [5.863, 5.69, 18.106], [7.247, 5.698, 22.05], [10.016, 7.454, 23.807], [0.587, 5.476, 17.92], [3.47, 2.198, 23.438], [4.719, 2.204, 21.854], [4.765, 3.952, 23.809], [4.766, 0.45, 23.808], [4.718, 5.707, 21.852], [2.742, 0.296, 14.267], [4.931, 7.445, 12.89], [2.145, 9.074, 14.136], [2.422, 2.167, 11.941], [9.616, 9.4, 14.699], [5.93, 7.258, 20.238], [7.06, 7.591, 16.895], [4.102, 3.65, 14.801], [6.33, 10.403, 17.111], [7.947, 9.285, 19.432], [0.58, 7.449, 20.304], [3.562, 4.33, 12.842], [8.801, 7.736, 14.762], [7.79, 4.104, 16.549], [8.128, 3.186, 14.638], [8.924, 7.091, 16.392], [5.972, 2.309, 18.21], [8.344, 4.811, 13.336], [3.634, 9.221, 19.583], [1.402, 9.107, 18.512], [1.741, 7.14, 17.95], [7.892, 1.042, 14.935]]}, "structure_after_r2SCAN": {"cell_angstrom": [10.5, 10.5, 29.0], "elements": "O Si O Si O O O Si Si Si Si O O O O O O O Si O O O O O O O O Si Si O O O Si Si Si Si O O O O O Si O Si Si O O Si O O O Si Si Si O O Si O O O O O O O O O O Si Si O O Si O O O Hf Hf O O O O Hf Hf O O Hf O O O Hf Hf O Hf O O O O O O Hf Hf Hf O Hf Hf O O O O O O O O O Hf Hf Hf O O O O Hf Hf O O O Hf O O Hf O Hf Hf O Hf O O O O Hf O O O O O Li U O Li O O U O O O O O O U Li O O U O Li O", "tags": "0001110010001000011100110010001011000011000011100001111111001111101111101221112211222212211111211122221112111111111222212222221111212121221222221111111111111111111111", "positions_angstrom": [[5.39, 8.342, 5.769], [2.246, 3.444, 5.853], [2.34, 6.485, 7.837], [3.656, 8.952, 10.797], [9.541, 5.255, 11.191], [6.851, 9.251, 12.999], [1.194, 2.421, 5.135], [0.856, 8.887, 6.351], [7.386, 3.736, 9.836], [4.861, 2.137, 6.468], [2.404, 6.354, 6.208], [0.125, 1.775, 7.46], [9.656, 9.245, 10.324], [1.341, 10.381, 5.914], [5.27, 7.155, 8.085], [6.27, 3.005, 6.479], [5.158, 4.375, 8.328], [1.746, 7.028, 13.89], [2.234, 0.977, 10.833], [5.818, 3.127, 14.515], [3.773, 2.955, 5.56], [7.704, 4.504, 8.363], [-0.172, 9.055, 13.028], [7.758, 6.885, 12.379], [3.962, 6.274, 5.839], [1.108, 8.76, 7.949], [2.568, 8.118, 9.931], [6.443, 4.4, 7.332], [5.823, 9.786, 6.383], [7.312, 9.922, 5.794], [7.491, 0.197, 10.206], [1.628, 7.661, 5.613], [8.147, 5.395, 11.983], [8.002, 1.317, 11.24], [0.986, 2.712, 8.44], [5.941, 8.342, 8.94], [6.418, 5.698, 6.34], [5.719, 9.681, 8.011], [6.15, 2.664, 9.814], [1.25, 10.357, 11.418], [4.353, 1.982, 8.019], [0.433, 1.247, 5.957], [5.031, 0.62, 5.909], [8.786, 10.09, 6.347], [10.212, 9.932, 11.699], [5.15, 8.486, 10.337], [3.484, 8.516, 12.332], [1.553, 7.498, 8.85], [9.752, 8.802, 6.084], [9.444, 0.815, 5.495], [1.853, 4.984, 5.518], [2.786, 3.701, 11.538], [0.295, 5.083, 10.224], [7.178, 7.731, 13.656], [3.561, 0.085, 10.555], [5.197, 0.434, 14.297], [6.638, 0.219, 13.637], [3.672, 3.493, 10.213], [0.121, 3.906, 9.088], [8.699, 10.322, 7.962], [7.535, 8.242, 9.177], [7.032, 4.892, 10.901], [6.922, 1.442, 12.486], [0.457, 6.553, 9.552], [1.641, 1.726, 9.538], [2.088, 3.343, 7.452], [1.559, 4.652, 11.138], [8.384, 9.615, 9.383], [4.742, 3.064, 9.138], [8.462, 2.707, 10.518], [9.358, 0.784, 11.96], [5.295, 6.881, 6.483], [3.73, 1.99, 16.222], [6.776, -0.883, 23.637], [6.448, 7.867, 21.823], [6.388, 2.647, 18.288], [4.237, -0.177, 15.966], [2.632, 6.183, 19.82], [9.216, -0.878, 23.586], [3.919, 7.873, 21.627], [3.621, 8.425, 15.403], [0.712, -0.872, 17.457], [0.085, 2.617, 22.112], [1.525, 2.616, 23.639], [3.966, 6.121, 23.585], [7.921, 4.367, 23.212], [2.534, 4.581, 17.796], [6.776, 2.617, 23.641], [1.198, 0.867, 21.824], [9.54, 0.868, 19.399], [4.867, 6.85, 15.919], [4.103, 5.09, 15.411], [1.525, 2.956, 17.34], [5.156, -0.835, 19.818], [1.526, -0.884, 23.638], [9.584, 2.754, 14.972], [0.399, 1.11, 17.856], [-0.148, -0.843, 20.041], [6.448, 0.868, 21.825], [2.67, 4.366, 23.213], [2.671, 7.865, 23.212], [5.335, 2.618, 22.113], [9.046, -1.055, 17.984], [9.474, 4.458, 19.405], [6.651, -0.81, 18.38], [1.198, 7.867, 21.824], [2.767, -0.482, 17.53], [8.746, 6.181, 18.291], [0.511, 9.068, 15.643], [-0.298, 2.633, 20.012], [2.627, 2.481, 19.087], [5.072, 2.591, 19.956], [1.885, 3.362, 15.247], [2.549, -0.774, 19.974], [3.8, 0.871, 19.446], [0.084, -0.883, 22.113], [7.922, 0.867, 23.214], [9.216, 2.622, 23.582], [9.17, 0.874, 21.628], [7.53, 4.1, 19.209], [6.776, 6.117, 23.638], [0.085, 6.117, 22.11], [7.921, 7.867, 23.213], [1.525, 6.115, 23.636], [9.169, 7.876, 21.626], [9.169, 4.376, 21.627], [6.693, 5.955, 18.581], [5.721, 7.092, 14.05], [7.603, 1.027, 18.911], [3.776, 4.401, 19.385], [1.198, 4.365, 21.824], [9.363, 7.846, 19.41], [5.335, 6.117, 22.112], [4.13, 7.264, 17.83], [5.334, -0.884, 22.112], [5.262, 4.343, 17.977], [6.448, 4.366, 21.826], [9.216, 6.122, 23.583], [-0.046, 4.032, 17.753], [2.67, 0.866, 23.214], [3.92, 0.873, 21.63], [3.966, 2.621, 23.585], [3.966, -0.882, 23.584], [3.919, 4.376, 21.628], [2.479, 0.058, 14.472], [4.333, 6.83, 12.758], [1.951, 8.8, 13.96], [2.413, 2.156, 11.955], [9.283, 9.311, 14.666], [5.231, 5.987, 19.999], [6.574, 6.419, 16.713], [3.734, 3.237, 14.694], [5.752, 9.202, 16.718], [7.272, 7.952, 19.228], [-0.082, 6.122, 20.045], [3.549, 4.301, 12.819], [8.197, 7.861, 14.862], [7.39, 2.974, 16.625], [7.838, 2.86, 14.652], [8.312, 6.789, 16.313], [5.198, 0.945, 17.877], [8.179, 4.404, 13.268], [3.157, 7.979, 19.357], [0.947, 7.899, 18.427], [1.244, 5.938, 18.235], [7.828, 0.625, 14.678]]}, "run_times": ["melt and quench of 2 cells with the learned potential PET-MAD, 64 runs (166 atoms): 2,204 to 5,526 s each on 4 vCPUs (AMD EPYC, Intel Xeon).", "r²SCAN relaxation, 127 runs (166 atoms): 460 to 5,782 s each on 16 vCPUs (AMD EPYC, Intel Xeon).", "HSE06 single point, 4 runs (166 atoms): 668 to 1,312 s each on 16 vCPUs (AMD EPYC, Intel Xeon)."]}